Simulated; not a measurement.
{"formula": "BaRuIrSi2", "space_group": "I-4m2", "property": "Bader charges", "method": {"name": "r²SCAN, with Bader's analysis of the density", "program": "our DFT code", "known_error": "In our tests on over 100 crystals, our DFT code's and VASP's mean charges of an element differed by 0.01 e in the median, and by about 0.3 e at most, in perchlorates, where our DFT code's match a calculation with all the electrons."}, "notes": ["A Bader charge is not an oxidation state: in a salt it's usually smaller, and in an alloy it also counts how the atoms share the space.", "Our own script averages the atoms' charges, and gives any maximum of the density on a bond between two like atoms of a non-metal or metalloid to those atoms.", "Electrons between the atoms, as in an electride, count as an atom's unless the density has a maximum there.", "The values leave out spin–orbit coupling."], "values": {"mean_charges_e": {"Ba": 1.3, "Ru": -0.87, "Ir": -1.71, "Si": 0.64}, "mean_basin_volumes_Å3": {"Ba": 25.2, "Ru": 20.2, "Ir": 24.3, "Si": 16.1}}, "structure": {"cell": {"a": 4.206, "c": 11.516}, "sites": [["Ba", "2a", 0, 0, 0], ["Ru", "2c", 0, 0.5, 0.25], ["Ir", "2d", 0, 0.5, 0.75], ["Si", "4e", 0, 0, 0.3431]], "relaxed_in": "r²SCAN", "starting_structure": "a calculated one from the Alexandria database"}, "ground_state": {"method": "r²SCAN", "program": "our DFT code", "energy_above_hull_meV_per_atom": 19, "magnetic_order": "none"}, "run_times": {"this_property": ["Our DFT code, r²SCAN single point with Bader charges (5 atoms, 864 k-points): 27 s on 4 vCPUs (AMD EPYC)."]}}